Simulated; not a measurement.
{"formula": "SrSbAsO6", "space_group": "P312", "property": "band gap under pressure", "method": {"name": "r²SCAN, from cells of slightly less and more volume with the shape and atoms relaxed, at 0 K", "program": "dft", "known_error": "In our tests of r²SCAN on nine mostly stiff crystals without moments, the gap's dE/d ln V was on average 1.0 eV from the measured one and its dE/dP 7 meV per GPa, though a soft crystal's error per GPa can be many times that."}, "notes": ["The slopes leave out spin–orbit coupling, which can change them.", "The remaining notes are on the crystal's structure and ground state.", "The gap in r²SCAN is typically 20 to 30% too narrow, by our tests."], "structure": {"cell": {"a": 5.088, "c": 5.422}, "sites": [["Sr", "1a", 0, 0, 0], ["Sb", "1d", "1/3", "2/3", 0.5], ["As", "1f", "2/3", "1/3", 0.5], ["O", "6l", 0.3896, 0.0204, 0.3031]], "relaxed_in": "r²SCAN", "starting_structure": "a calculated one from the Alexandria database"}, "values": {"gap_slope_with_pressure_meV_per_GPa": 54.7, "gap_slope_with_log_volume_eV": -5.59, "least_direct_gap_slope_with_log_volume_eV": -5.85, "hydrostatic_bulk_modulus_GPa": 102}, "ground_state": {"method": "r²SCAN", "program": "dft", "energy_above_hull_meV_per_atom": 17, "band_gap_eV": 3.91, "band_gap_with_spin_orbit_eV": 3.91, "magnetic_order": "none"}, "notes_on_the_results": {"notes": ["With 2% less and more volume (steps of 0.02 in ln V), and the shape and atoms relaxed, the pressure changes by +2.13 and −1.95 GPa, which is a bulk modulus of 102 GPa. Each 1% of volume changes a by 0.18% and c by 0.64%.", "The r²SCAN gap changes by +113 meV when squeezed and by −111 meV when stretched, so dE/d ln V is −5.59 eV and dE/dP is 54.7 meV per GPa.", "The least direct gap changes by +117 meV when squeezed and by −117 meV when stretched, so its dE/d ln V is −5.85 eV and its dE/dP is 57.3 meV per GPa."]}, "run_times": {"this_property": ["r²SCAN relaxation in a fixed cell, 5 runs (9 atoms, 448 k-points): from 8 s (1 step) to 13 s (2 steps) on 16 vCPUs (AMD EPYC), summing to 53 s.", "r²SCAN single point with band energies, 3 runs (9 atoms, 81 k-points, bands at 36 k-points): 12 to 13 s each on 4 vCPUs (AMD EPYC), summing to 37 s.", "Together these used 17 vCPU-minutes."]}}